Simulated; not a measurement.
{"formula": "Tl3Mn2Cl2F5", "space_group": "I4/mmm", "property": "electric field gradients and quadrupole couplings", "method": {"name": "r²SCAN+U+rVV10 (U = 1.7 eV on Mn)", "program": "dft", "known_error": "In our tests on 74 crystals, none a known magnet or with a U, 83 quadrupole couplings lay typically 10% from the measured ones, but small ones can be far off, and in four salts with nearly degenerate d orbitals Fe's Mössbauer splittings were mostly 1.6 to 3 times too large."}, "notes": ["The gradients are for atoms at rest. Vzz is the tensor's principal value of largest size. A coupling is the size of eQVzz/h, for the isotope's tabulated quadrupole moment Q (Stone, IAEA, INDC(NDS)-0833, 2021). A site's number counts its element's sites in the structure's order.", "Spin–orbit coupling is left out, which can move the gradients at and beside Tl. In our tests it moved some heavy elements' by next to nothing, and Bi's in Bi₂Se₃ by over half.", "We haven't compared a gradient at Tl1 and Tl2 with measurement, so the known error doesn't cover it.", "The gradients are those of the magnetic state, whose order, uneven filling of the orbitals or slight distortion can give a site a gradient or an asymmetry that the structure's symmetry forbids. Where it makes a site's atoms differ, the largest is given. An NQR line leaves out the hyperfine field of that order, which would split it.", "The remaining notes are on the crystal's structure and ground state.", "In our tests on five chlorides and bromides, the gap in r²SCAN with a U was up to 1.5 eV too narrow. We have tested no fluoride, whose gap may be several eV too narrow.", "With spin–orbit coupling a gap in r²SCAN+U+rVV10 is usually too narrow, so it needn't be nearer the real one than the gap without.", "r²SCAN+U+rVV10 can choose the wrong magnetic order, or give one to a crystal that really has none."], "structure": {"cell": {"a": 4.31, "c": 23.944}, "sites": [["Tl", "2a", 0, 0, 0], ["Tl", "4e", 0, 0, 0.1712], ["Mn", "4e", 0, 0, 0.4133], ["Cl", "4e", 0, 0, 0.3062], ["F", "2b", 0, 0, 0.5], ["F", "8g", 0, 0.5, 0.0846]], "relaxed_in": "r²SCAN+U+rVV10 (U = 1.7 eV on Mn)", "starting_structure": "a calculated one from the Alexandria database"}, "values": {"sites": {"Tl1": {"Vzz_1e21_V_per_m2": -0.9, "asymmetry": 0.0}, "Tl2": {"Vzz_1e21_V_per_m2": 7.6, "asymmetry": 0.0}, "Mn": {"Vzz_1e21_V_per_m2": -0.35, "asymmetry": 0.0, "isotope": "55Mn", "quadrupole_coupling_size_MHz": 2.78, "highest_NQR_line_MHz": 0.833}, "Cl": {"Vzz_1e21_V_per_m2": 3.72, "asymmetry": 0.0, "Vzz_axis": "along c (towards a neighbouring Mn)", "isotope": "35Cl", "quadrupole_coupling_size_MHz": 7.35, "highest_NQR_line_MHz": 3.68}, "F1": {"Vzz_1e21_V_per_m2": 6.38, "asymmetry": 0.0}, "F2": {"Vzz_1e21_V_per_m2": 6.18, "asymmetry": 0.06}}}, "ground_state": {"method": "r²SCAN+U+rVV10", "program": "dft", "energy_above_hull_meV_per_atom": 17, "magnetic_order": "antiferromagnetic"}, "notes_on_the_results": {"notes": ["By Löwdin's projections, Cl's p orbital along the axis of Vzz holds 1.82 electrons, and the two across it 1.82 each on average. These counts move charge from anions to cations, so they compare only between sites with like neighbours, and to about 0.03 electron. In our tests an imbalance of under 0.2 electron followed the gradient poorly."]}, "run_times": {"this_property": ["r²SCAN+U+rVV10 single point with electric field gradients (24 atoms, 100 k-points, spin-polarised): 1.7 min on 16 vCPUs (Intel Xeon).", "r²SCAN+U+rVV10 single point (24 atoms, 100 k-points, spin-polarised): 72 s on 16 vCPUs (Intel Xeon).", "Together these used 46 vCPU-minutes."]}}